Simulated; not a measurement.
{"formula": "KIn(C2O4)2·4H2O", "space_group": "I4_1/a", "property": "orbital make-up of the electronic states", "method": {"name": "r²SCAN+rVV10, with Löwdin's projections of the states", "program": "our DFT code", "known_error": "In our tests on 61 crystals, our DFT code and VASP agreed within 0.05 eV on a centre and 1 point on a share nine times in ten, but another choice of orbitals often changes a share by 10 to 60% of itself, and typically moves a centre by 0.1 eV, or by 0.3 for an early metal's d and 0.7 for a metal's p."}, "notes": ["Our DFT code projects the states on free atoms' orbitals, made orthogonal by Löwdin's method, and our own script averages over energy, so counts and shares are approximate.", "A shell's centre is the mean energy of the middle 80% of its filled states, over all its element's atoms, and its marks are the means around their 10% and 90% points. Its count includes its share of the bonds, so a formally empty shell has one too.", "Energies are from the valence-band top, and states are counted down to −12 eV, or −17 for K 3p and In 5s. A shell may have gaps between its marks, so its centre is a mean and needn't be a level. Weight in a distant band can pull a mark far out, and the centre too.", "The shares of the highest filled and the lowest empty state are means over any states that are degenerate with them. Those within 0.3 eV can differ, since a flatter band nearby can outweigh that state.", "The rest of the states lies in shells that aren't named, such as most elements' outer s, or in no orbital, as between the atoms. Most metals' empty p shells aren't projected on, so their neighbours' counts and shares take in part of that weight.", "These states are calculated without spin–orbit coupling, which would split In 5p.", "The remaining notes are on the crystal's structure and ground state.", "The gap in r²SCAN+rVV10 is typically 20 to 30% too narrow, by our tests."], "caution": "Some of these results are doubtful; see the notes after them.", "values": {"filled_shells": {"K 3p": {"electrons_per_atom": 6.0, "centre_eV": -9.99, "lower_mark_eV": -10.2, "upper_mark_eV": -9.8}, "In 5s": {"electrons_per_atom": 0.6, "centre_eV": -6.03, "lower_mark_eV": -8.7, "upper_mark_eV": -2.1}, "In 5p": {"electrons_per_atom": 0.8, "centre_eV": -5.37, "lower_mark_eV": -7.7, "upper_mark_eV": -1.6}, "H 1s": {"electrons_per_atom": 0.4, "centre_eV": -6.04, "lower_mark_eV": -6.9, "upper_mark_eV": -3.1}, "C 2p": {"electrons_per_atom": 1.9, "centre_eV": -6.15, "lower_mark_eV": -10.5, "upper_mark_eV": -2.5}, "O 2p": {"electrons_per_atom": 4.8, "centre_eV": -2.95, "lower_mark_eV": -6.8, "upper_mark_eV": -0.5}}, "shares_within_0.3_eV_of_the_valence_band_top_percent": {"O 2p": 86, "C 2p": 7, "the rest": 7}, "shares_within_0.3_eV_of_the_conduction_band_bottom_percent": {"O 2p": 48, "C 2p": 47, "In 5p": 1, "H 1s": 1, "the rest": 4}, "shares_of_the_highest_filled_state_percent": {"O 2p": 87, "C 2p": 7, "the rest": 6}, "shares_of_the_lowest_empty_state_percent": {"C 2p": 48, "O 2p": 45, "In 5p": 2, "H 1s": 1, "the rest": 4}}, "structure": {"origin_choice": 2, "cell": {"a": 11.044, "c": 8.723}, "sites": [["K", "4a", 0, 0.25, 0.125], ["In", "4b", 0, 0.25, 0.625], ["H", "16f", 0.0906, 0.011, 0.8646], ["H", "16f", 0.17, 0.5006, 0.988], ["C", "16f", 0.0028, 0.4768, 0.4174], ["O", "16f", 0.0008, 0.0554, 0.6878], ["O", "16f", 0.0095, 0.3654, 0.3997], ["O", "16f", 0.148, 0.4587, 0.0832]], "relaxed_in": "r²SCAN+rVV10", "starting_structure": "a measured one from the Crystallography Open Database"}, "ground_state": {"method": "r²SCAN+rVV10", "program": "our DFT code", "energy_above_hull_meV_per_atom": 38, "magnetic_order": "none"}, "notes_on_the_results": {"notes": ["What a shell has below the lowest energy that is counted, as in the 2s bands of N, O and F, is left out, so its count can be short. That limit may run through a band here, so the marks and centres of C 2p may depend on it.", "The highest energy at which K 3p holds most of the states is −9.77 eV, and the next band begins 1.40 eV above that."]}, "run_times": {"this_property": ["Our DFT code, r²SCAN+rVV10 single point with density of states (52 atoms, 4×4×4 k-mesh, 8×8×8 k-mesh for the density of states): 78 s on 16 vCPUs (AMD EPYC)."]}}